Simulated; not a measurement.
{"series": "Loss of Ph from MPh2 as a radical, in the gas", "what_changes": "the central atom, M", "about": "These values are gathered from the members' own records, and the series may have further members that aren't given here. A pair of members is compared in the methods that have both. The methods disagree on it if two put it in opposite orders, each by more than any stated margin, and it's otherwise too close to tell if one is within that margin. Signs are counted likewise. A percentage is null where the mean size is within the margin. Agreement between methods doesn't show that they're right.", "quantities": [{"quantity": "the reaction's enthalpy at 298 K, in kJ/mol", "methods_and_checks": ["Single points, in Gaussian bases, on PBE0-D3(BJ) structures, with shared vibrational and spin–orbit terms. CCSD(T) is in a triple-zeta basis, with MP2's correction to quadruple zeta. A member may never have been made. The check that follows covers only the members that are marked as within it. On 36 measured main-group bond enthalpies (nearly all to H, halogens or alkyls, and none of them to Ga or In), ωB97M-V is off by a mean of 10 kJ/mol (3.1%), and passes the marks that were set beforehand."], "members": [{"member": "MgPh2", "ωB97M-V": 310.5, "PBE0-D3(BJ)": 283.4, "r²SCAN-D4": 270.3, "ωB97M(2)": 303.6, "CCSD(T)": 306.9}, {"member": "ZnPh2", "ωB97M-V": 350.5, "PBE0-D3(BJ)": 334.2, "r²SCAN-D4": 322.4, "ωB97M(2)": 358.3, "CCSD(T)": 364.5}, {"member": "SePh2", "ωB97M-V": 304.2, "PBE0-D3(BJ)": 300.1, "r²SCAN-D4": 283.2, "ωB97M(2)": 315.2, "CCSD(T)": 308.4}, {"member": "TePh2", "ωB97M-V": 262.6, "PBE0-D3(BJ)": 260.3, "r²SCAN-D4": 243.0, "ωB97M(2)": 274.5, "CCSD(T)": 269.4}], "agreement": {"margin": 4.0, "all methods": {"on_each_member's_sign": {"agree": 4, "disagree": 0}, "on_each_pair's_order": {"agree": 5, "disagree": 1}}, "PBE0-D3(BJ) against ωB97M-V": {"on_each_member's_sign": {"agree": 4, "disagree": 0}, "on_each_pair's_order": {"agree": 5, "disagree": 1}, "mean_difference": -12.5, "mean_absolute_difference_as_percent_of_the_mean_size": 4.1, "mean_absolute_difference_in_changes_between_members_as_percent_of_their_mean_size": 32.1}, "r²SCAN-D4 against ωB97M-V": {"on_each_member's_sign": {"agree": 4, "disagree": 0}, "on_each_pair's_order": {"agree": 5, "disagree": 1}, "mean_difference": -27.2, "mean_absolute_difference_as_percent_of_the_mean_size": 8.9, "mean_absolute_difference_in_changes_between_members_as_percent_of_their_mean_size": 25.5}, "ωB97M(2) against ωB97M-V": {"on_each_member's_sign": {"agree": 4, "disagree": 0}, "on_each_pair's_order": {"agree": 5, "disagree": 1}, "mean_difference": 5.95, "mean_absolute_difference_as_percent_of_the_mean_size": 3.1, "mean_absolute_difference_in_changes_between_members_as_percent_of_their_mean_size": 22.1}, "CCSD(T) against ωB97M-V": {"on_each_member's_sign": {"agree": 4, "disagree": 0}, "on_each_pair's_order": {"agree": 5, "disagree": 0, "too_close_to_tell": 1}, "mean_difference": 5.35, "mean_absolute_difference_as_percent_of_the_mean_size": 2.3, "mean_absolute_difference_in_changes_between_members_as_percent_of_their_mean_size": 20.5}}}, {"quantity": "the length of the bond that breaks, in Å", "methods_and_checks": ["Relaxed in PBE0-D3(BJ), in the DFT code. On 33 measured gas-phase bond lengths, PBE0-D3(BJ) is off by a mean of 0.009 Å (0.5%), and passes the marks that were set beforehand."], "members": [{"member": "MgPh2", "PBE0-D3(BJ)": 2.079}, {"member": "ZnPh2", "PBE0-D3(BJ)": 1.916}, {"member": "SePh2", "PBE0-D3(BJ)": 1.911}, {"member": "TePh2", "PBE0-D3(BJ)": 2.108}]}]}